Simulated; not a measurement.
{"formula": "CaCoRhAs2", "space_group": "I-4m2", "property": "plasma frequency and Fermi velocity", "method": {"name": "r²SCAN", "program": "The DFT code and BoltzTraP2 26.3.1", "known_error": "In our tests on 28 metals, its plasma frequencies missed the measured ones by 13% in the median and were mostly too high, most of all in the magnets Fe and FeSn, at 1.7 and 2.6 times the measured."}, "notes": ["BoltzTraP2 interpolated the bands from 558 irreducible k-points. The sums over the Fermi surface are at 300 K, without spin–orbit coupling, averaged over magnetic domains. The plasma frequency is Drude's, unscreened. All electrons are taken to have one mean free path λ, which isn't calculated. Correlations that make electrons heavier are left out.", "These are the figures of the magnetic order that is given, and can change much with that order.", "The remaining notes are on the crystal's structure and ground state.", "r²SCAN puts the magnetic metals Cr, Fe and Co too low in energy beside many of their compounds, so one that has been made can seem unstable, most of all where that element is among its competing phases.", "r²SCAN can give a metal moments that are too large, or that the real one lacks, and can choose the wrong order."], "caution": "The crystal's structure or ground state is in some doubt; see the notes after the results.", "structure": {"cell": {"a": 4.095, "c": 10.368}, "sites": [["Ca", "2a", 0, 0, 0], ["Co", "2c", 0, 0.5, 0.25], ["Rh", "2d", 0, 0.5, 0.75], ["As", "4e", 0, 0, 0.371]], "relaxed_in": "r²SCAN", "starting_structure": "a calculated one from the Alexandria database"}, "values": {"plasma_frequency_eV": 2.59, "rms_fermi_velocity_1e5_m_per_s": 3.51, "resistivity_times_mean_free_path_1e-16_ohm_m2": 27.2, "lowest_plasma_frequency_eV": 2.39, "highest_plasma_frequency_eV": 2.95, "resistivity_times_mean_free_path_along_best_axis_1e-16_ohm_m2": 21.8, "resistivity_times_mean_free_path_along_worst_axis_1e-16_ohm_m2": 31.1}, "ground_state": {"method": "r²SCAN", "program": "dft", "energy_above_hull_meV_per_atom": 37, "magnetic_order": "antiferromagnetic"}, "notes_on_the_results": {"notes": ["The plasma frequency is 2.39 eV in the ab plane and 2.95 along c, with a root mean square of 2.59. On their own k-mesh, these sums have 0.36 states per eV and atom at the Fermi level.", "The resistivity times λ is 31.1 × 10⁻¹⁶ Ω m² in the ab plane and 21.8 along c, with a harmonic mean of 27.2.", "The remaining notes are on the crystal's structure and ground state.", "Against the structure on which the magnetic orders were first compared, the lowest one's relaxation strains the crystal by up to 1.6%."]}, "run_times": {"this_property": ["r²SCAN single point with band energies, 5 runs (10 atoms, 576 k-points, spin-polarised): from 28 s (bands at 84 k-points) to 1.7 min (bands at 558 k-points) on 16 vCPUs (AMD EPYC), summing to 5.2 min.", "BoltzTraP2, band interpolation and Boltzmann transport, 3 runs (10 atoms, 12 bands): from 5 s (84 irreducible k-points) to 6 s (558 irreducible k-points) on 4 vCPUs (AMD EPYC), summing to 16 s.", "Together these used 85 vCPU-minutes."]}}